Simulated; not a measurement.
{"formula": "Y5Au4Al", "space_group": "P4/mmm", "property": "orbital make-up of the electronic states", "method": {"name": "r²SCAN, with Löwdin's projections of the states", "program": "our DFT code", "known_error": "In our tests on 61 crystals, our DFT code and VASP agreed within 0.05 eV on a centre and 1 point on a share nine times in ten, but another choice of orbitals often changes a share by 10 to 60% of itself, and typically moves a centre by 0.1 eV, or by 0.3 for an early metal's d and 0.7 for a metal's p."}, "notes": ["Our DFT code projects the states on free atoms' orbitals, made orthogonal by Löwdin's method, and our own script averages over energy, so counts and shares are approximate.", "A shell's centre is the mean energy of the middle 80% of its filled states, over all its element's atoms, and its marks are the means around their 10% and 90% points. Its count includes its share of the bonds, so a formally empty shell has one too.", "Energies are from the Fermi level, and states are counted down to −12 eV, or −17 for Y 4d and Al 3p. A shell may have gaps between its marks, so its centre is a mean and needn't be a level. Weight in a distant band can pull a mark far out, and the centre too.", "Densities of states are of both spins, and are converged to about 5%, except beside narrow peaks and in dips. Those at the Fermi level are averaged over about 0.1 eV, so beside a steep edge they take in its tail.", "The rest of the states lies in shells that aren't named, such as most elements' outer s, or in no orbital, as between the atoms. Most metals' empty p shells aren't projected on, so their neighbours' counts and shares take in part of that weight.", "The d shell of Y is wide enough to take in part of the neighbours' states, so its weight in the filled states and at the Fermi level can be too high.", "These states are calculated without spin–orbit coupling, which would split Au 5d."], "values": {"filled_shells": {"Y 4d": {"electrons_per_atom": 2.1, "centre_eV": -2.52, "lower_mark_eV": -5.6, "upper_mark_eV": -0.3}, "Au 5d": {"electrons_per_atom": 9.6, "centre_eV": -5.05, "lower_mark_eV": -5.7, "upper_mark_eV": -4.2}, "Al 3p": {"electrons_per_atom": 2.3, "centre_eV": -2.07, "lower_mark_eV": -5.0, "upper_mark_eV": -0.6}}, "states_at_the_fermi_level_per_eV_per_atom": 0.53, "mean_states_per_eV_per_atom_in_ranges_from_the_fermi_level": {"−1.5 to 0 eV": 0.56, "−0.3 to 0 eV": 0.56, "0 to 0.3 eV": 0.51, "0 to 1.5 eV": 0.84}, "shares_at_the_fermi_level_percent": {"Y 4d": 62, "Au 5d": 6, "Al 3p": 5, "the rest": 27}, "states_at_the_fermi_level_per_eV_per_atom_of_its_element": {"Y 4d": 0.65, "Au 5d": 0.081, "Al 3p": 0.29}}, "structure": {"cell": {"a": 3.586, "c": 18.014}, "sites": [["Y", "1a", 0, 0, 0], ["Y", "2g", 0, 0, 0.1989], ["Y", "2g", 0, 0, 0.3973], ["Au", "2h", 0.5, 0.5, 0.0985], ["Au", "2h", 0.5, 0.5, 0.3012], ["Al", "1d", 0.5, 0.5, 0.5]], "relaxed_in": "r²SCAN", "starting_structure": "a calculated one from the Alexandria database"}, "ground_state": {"method": "r²SCAN", "program": "our DFT code", "energy_above_hull_meV_per_atom": 44, "magnetic_order": "none"}, "notes_on_the_results": {"notes": ["Within 1.5 eV of the Fermi level the density of states, per eV and atom and averaged over about 0.1 eV, is highest (1.32) at +0.75 eV. It stays above half of that from +0.38 to +1.03 eV. Within 1.5 eV of the Fermi level it is lowest (0.50) at −0.40 eV."]}, "run_times": {"this_property": ["Our DFT code, r²SCAN single point with density of states (10 atoms, 300 k-points, 1,296-point k-mesh for the density of states): 19 s on 16 vCPUs (AMD EPYC)."]}}